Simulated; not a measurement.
{"formula": "Tl2SrCdCl6", "space_group": "R-3", "property": "refractive index and optical absorption", "method": {"name": "r²SCAN+rVV10 by independent particles, moved to HSE06's gap, without excitons, local fields, phonons or spin–orbit coupling", "program": "dft", "known_error": "In our tests on 54 crystals with direct gaps over 1.2 eV, it missed the refractive index measured below the gap by 3% on average, while Abbe numbers were about a quarter too high, and absorption near the edge was often only half the measured."}, "notes": ["If p, d or f levels of Tl form a band edge, spin–orbit coupling mixes them, which can brighten a weak or forbidden transition, though not one that parity forbids.", "The onsets share the error of HSE06's gap. In our tests on ten halides of Tl or Pb, HSE06 without spin–orbit coupling missed the measured gap by 0.3 eV on average, either way.", "In our tests on five halides of Tl or Pb, HSE06's gap with the coupling was 0.4 to 1.0 eV narrower than the measured one.", "Coordinates of k are in the reciprocal axes of the conventional cell.", "The remaining notes are on the crystal's structure and ground state.", "Without spin–orbit coupling, the gap in r²SCAN+rVV10 of a halide of Tl or Pb is typically about 10% too narrow.", "With spin–orbit coupling a gap in r²SCAN+rVV10 is usually too narrow, so it needn't be nearer the real one than the gap without."], "caution": "Some of these results are doubtful; see the notes after them.", "structure": {"cell": {"a": 7.642, "c": 17.556}, "sites": [["Tl", "6c", 0, 0, 0.269], ["Sr", "3a", 0, 0, 0], ["Cd", "3b", 0, 0, 0.5], ["Cl", "18f", 0.0252, 0.426, 0.2517]], "relaxed_in": "r²SCAN+rVV10", "starting_structure": "a calculated one from the Alexandria database"}, "values": {"refractive_index_at_long_wavelengths": 1.86, "electronic_permittivity": 3.44, "refractive_index_at_589_nm": 1.9, "refractive_index_at_589_nm_by_polarisation": {"across c": 1.91, "along c": 1.88}, "birefringence_at_long_wavelengths": 0.029, "birefringence_at_589_nm": 0.031, "abbe_number": 29, "onset_of_direct_absorption_at_1_per_μm_eV": 5.32, "onset_above_band_gap_eV": 0.16, "onset_of_direct_absorption_at_10_per_μm_eV": 5.41, "direct_absorption_at_589_nm_per_μm": 0, "efficiency_of_an_ideal_solar_cell_0.5_μm_thick_by_direct_absorption_percent": 0.0}, "ground_state": {"method": "r²SCAN+rVV10", "program": "dft", "energy_above_hull_meV_per_atom": 54, "magnetic_order": "none"}, "notes_on_the_results": {"notes": ["Every transition is moved up by 0.64 eV, which makes the least direct gap 5.24 eV, as in HSE06. The band gap in HSE06 is 5.16 eV, and without phonons nothing is absorbed between the two.", "The transition across r²SCAN+rVV10's least direct gap, at the zone-boundary point k = (0, 0, 1.5), is forbidden or nearly so: its Kane energy 2|p|²/m is under 0.01 eV. The first transition at that point whose mean Kane energy is 1 eV or more lies 0.11 eV higher.", "The polarisations' onsets lie close together: their spread, from where one reaches 1 per μm to where all do, is 0.01 eV.", "Up to 12 eV, the mean ε₂, smoothed by 0.1 eV, has peaks of 6.5 at 6.9 eV, 5.5 at 8.1 eV and 3.9 at 9.7 eV.", "Spin–orbit coupling, which is left out, narrows the least direct gap by 0.30 eV, and may move the onsets by as much.", "The remaining notes are on the crystal's structure and ground state.", "The crystal's relaxation moved far from the starting structure.", "The crystal's relaxation began in space group R3 with 10 atoms in the primitive cell, and ended within 0.03 Å of the higher symmetry of space group R-3."]}, "run_times": {"this_property": ["HSE06 single point with band energies (10 atoms, 3×3×3 k-mesh, bands at 3 k-points): 27 s on 16 vCPUs (Intel Xeon).", "r²SCAN+rVV10 single point with independent-particle optics (10 atoms, 4×4×4 k-mesh, 107 bands, k·p interpolation between the k-points): 92 s on 4 vCPUs (Intel Xeon).", "r²SCAN+rVV10 single point with independent-particle optics (10 atoms, 4×4×4 k-mesh, 1 k-point for the optics, 34 empty bands): 46 s on 4 vCPUs (Intel Xeon).", "Together these used 16 vCPU-minutes."]}}